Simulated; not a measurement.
{"formula": "Mg30NiCoO32", "space_group": "P4/mmm", "property": "band gap", "method": {"name": "HSE06, without phonons or spin–orbit coupling", "program": "dft", "known_error": "In our tests on 44 magnetic insulators of 3d metals, HSE06 missed the measured gap, mostly an edge of absorption, by 0.7 eV on average, and was usually too wide."}, "notes": ["Whether the gap is direct is left open, since the calculated cell is nearly 32 copies of a smaller one, whose bands it folds together.", "Excitations within a partly filled d shell can absorb light far below this gap.", "The remaining notes are on the crystal's structure and ground state.", "r²SCAN+U can choose the wrong magnetic order, or give one to a crystal that really has none."], "caution": "The crystal's structure or ground state is in some doubt; see the notes after the results.", "values": {"band_gap_eV": 4.73, "gap_type": null, "least_direct_gap_eV": null, "sizes_of_the_largest_moments_within_atomic_spheres_μB": {"Co": 2.62, "Ni": 1.71}}, "structure": {"cell": {"a": 8.411, "c": 8.411}, "sites": [["Mg", "1a", 0, 0, 0], ["Mg", "1c", 0.5, 0.5, 0], ["Mg", "2e", 0, 0.5, 0.5], ["Mg", "2f", 0, 0.5, 0], ["Mg", "4j", 0.25, 0.25, 0], ["Mg", "4k", 0.2495, 0.2495, 0.5], ["Mg", "8s", 0.2495, 0, 0.2506], ["Mg", "8t", 0.25, 0.5, 0.2502], ["Ni", "1b", 0, 0, 0.5], ["Co", "1d", 0.5, 0.5, 0.5], ["O", "2g", 0, 0, 0.2488], ["O", "2h", 0.5, 0.5, 0.2471], ["O", "4i", 0, 0.5, 0.25], ["O", "4l", 0.2498, 0, 0], ["O", "4m", 0.251, 0, 0.5], ["O", "4n", 0.2498, 0.5, 0], ["O", "4o", 0.2469, 0.5, 0.5], ["O", "8r", 0.25, 0.25, 0.2504]], "relaxed_in": "r²SCAN+U (U = 2.4 eV on Ni and 2.3 eV on Co)", "starting_structure": "a calculated one from the Materials Project"}, "ground_state": {"method": "r²SCAN+U", "program": "dft", "energy_above_hull_meV_per_atom": 1, "band_gap_eV": 3.63, "magnetic_order": "ferrimagnetic", "kind_of_order_is_decided_in_this_method": false}, "notes_on_the_results": {"notes": ["The remaining notes are on the crystal's structure and ground state.", "The magnetic order is undecided, since the lowest states are too close to rank with confidence."]}, "run_times": {"this_property": ["HSE06 single point with band energies (64 atoms, 12 k-points, bands at 3 k-points, spin-polarised): 3.4 min on 32 vCPUs (Intel Xeon)."]}}